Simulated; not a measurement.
{"formula": "NaGaO2", "space_group": "Pna2_1", "property": "point defect", "of": {"defect": "interstitial Ga"}, "method": {"name": "r²SCAN supercell at one k-point, searched from several starting structures in PBEsol, relaxed in VASP, given its energies by single points in our DFT code, corrected for its size, and set against HSE06's band edges", "program": "VASP 6.6.1 for the supercells' structures, with our DFT code for their energies, our DFT code for the band edges and the permittivity, and pydefect 0.10.1 for the correction", "known_error": "This sort of defect wasn't checked systematically, but donors' levels deeper than 0.1 eV were 0.4 eV from measured ones on average, and anion vacancies' 0.6 eV; formation energies were 0.5 eV off for Schottky and Frenkel pairs, nearly all in halides, and a like calculation of neutral oxygen vacancies was 0.8 eV off. All those tests but the oxygen vacancies' had VASP's energies for the supercells, and not our DFT code's. The cells weren't relaxed again in our DFT code, which would usually change the energies only slightly. A capture's relaxation and emission peak are more sensitive to that."}, "notes": ["Charges from +3 to +1 were calculated, in a supercell of 64 atoms whose images lie 10.5 Å apart. There, at one mean-value k-point, away from Γ, VASP relaxed 21 defect structures with PBEsol, and then, with r²SCAN, the best at each charge that the defect held. A relaxation stops, often at its first step in the second functional, once it is predicted to gain under 4 meV more in the first or 8 meV in the second, and that gain is counted. One that runs out of steps may have up to 50 meV left. The size correction (after Kumagai and Oba) uses a static permittivity of 5.3 to 6.8 by axis.", "The remaining notes are on the crystal's structure and ground state.", "The gap in r²SCAN is typically 20 to 30% too narrow, by our tests."], "caution": "Some of these results are doubtful; see the notes after them.", "structure": {"cell": {"a": 5.516, "b": 7.189, "c": 5.284}, "sites": [["Na", "4a", 0.0673, 0.1225, 0], ["Ga", "4a", 0.0639, 0.6262, 0.0159], ["O", "4a", 0.0398, 0.5888, 0.3617], ["O", "4a", 0.1124, 0.1632, 0.4353]], "relaxed_in": "r²SCAN", "starting_structure": "a measured one from the Crystallography Open Database"}, "values": {"host_band_gap_eV": 4.66, "stable_charges": [3, 1], "further_charges_may_be_stable": true, "transition_levels": [{"charges": "+3/+1", "above_valence_band_eV": 2.7, "below_conduction_band_eV": 1.96}], "formation_energy_with_fermi_level_at_valence_band_top_eV": {"+3": -5.92, "+2": -3.03, "+1": -0.52}, "formation_energy_with_fermi_level_in_mid_gap_eV": 1.07, "growth_for_these_energies": {"favours_the_defect": "most", "chemical_potentials_from_elements_at_0_K_eV": {"Ga": 0.0}, "in_equilibrium_with": ["elemental Ga"]}, "opposite_growth": {"chemical_potentials_from_elements_at_0_K_eV": {"Ga": -4.34}, "in_equilibrium_with": ["O₂ gas at 1000 K and 1 bar", "solid Na₈Ga₂O₇ from the Materials Project"], "adds_to_formation_energy_eV": 4.34}, "capture_of_a_carrier": {"charge_before": 1, "captures": "hole", "zero_phonon_line_eV": 2.5, "relaxation_energy_eV": null, "mean_phonon_energy_meV": null, "huang_rhys_factor": null, "classical_barrier_to_nonradiative_capture_eV": null, "emission_peak_if_radiative_eV": null, "emission_width_at_300_K_eV": null}}, "ground_state": {"method": "r²SCAN", "program": "our DFT code", "energy_above_hull_meV_per_atom": 0, "magnetic_order": "none"}, "notes_on_the_results": {"notes": ["Aligned by the mean electrostatic potential, HSE06's valence-band top lies 0.76 eV below r²SCAN's, and its conduction-band bottom 0.34 eV above r²SCAN's, whose gap is 3.56 eV with the supercell's settings. Unless it is said below, a deep level stays put while those edges move, so its depth changes by that edge's shift.", "The formation energies and levels are from single points in our DFT code with r²SCAN, at the same k-point, on the structures that VASP relaxed: the perfect cell's and the defect's at charges of +3, +2 and +1. The elements' energies are our DFT code's too, as the chemical potentials are. The structures, the spins, the orbitals that decide which states count, the band masses and the relaxation that follows a capture are VASP's. So are r²SCAN's own gap and band edges above, and the energy by which the perfect crystal traps a carrier, which therefore compares only roughly with the energies here.", "The level (+3/+1) takes more than one electron at once (negative U), and there the charge +2 lies 0.19 eV higher.", "At a charge of +3, it has 4 O at 1.91 to 1.96 Å, and one Na atom has moved 3.0 Å away from it. At a charge of +1, it has 3 O at 2.15 to 2.32 Å, and one Na atom has moved 2.8 Å away from it.", "At a charge of +1 the defect can capture a hole from the valence-band top, which frees 2.50 eV. The energy that the atoms then give to phonons is too sensitive to the small forces that were left on the initial structure, so it isn't given, and nor is what follows from it. Any error in HSE06's gap passes into these energies. This capture is at the level (+2/+1), 2.50 eV above the valence-band top and 2.15 eV below the conduction-band bottom. That isn't among the levels above, since the state at a charge of +2 misses being stable by 0.19 eV where it comes nearest. In that state, with one unpaired electron, it has 4 O at 1.98 to 2.08 Å, and one Na atom has moved 3.0 Å away from it. The hole is taken from its band's edge, though by this method it first traps itself in this crystal, by 0.68 eV, which would lower the zero-phonon line by as much.", "No run was made at a negative charge, since the search stops where PBEsol shows no level of the defect's own for more electrons, so such a state isn't ruled out. No search was made for a distortion that traps its electron on the host's atoms, and one so light is taken to stay free. At charges of +3 and +1, eight of the structures began with this Ga exchanged with a nearby Na. Low-lying results were relaxed at neighbouring charges too. The promising ones were relaxed with r²SCAN too, and were to count only where they lay over 0.05 eV below the best other structure. In VASP's runs with r²SCAN, those led to a lower structure than the rest of the search did, by 1.29 eV at +3, 0.74 eV at +2 and 0.14 eV at +1. At +3, +2 and +1 this Ga has taken the place of one Na, and lies 0.09 to 0.17 Å from that site. So the defect is there really Ga on Na's site, with an interstitial Na 3.01 Å away. At +3 that Na has 6 O at 2.23 to 2.46 Å, 2 Na at 2.30 to 2.44 Å and 1 Ga at 2.59 Å. No barrier between the forms was calculated, so a higher one may persist, with other levels. With a shallow or a trapped carrier, the defect keeps the form that it has at the charge which binds that carrier. Once this Ga has the site of one Na, and that atom lies about 3.5 Å away or more, the two are taken as separate defects, and aren't counted here. Those may together cost less.", "Where this defect's charge is +2, an atom has left its site, or a carrier lies some way off, so the defect has no clear centre. The size correction's point charge is then put at whichever of several places, among the defect's parts, makes the correction largest. One point charge describes so extended a defect only roughly, so that energy and its levels are less sure.", "No charge more negative than +1 was calculated. The defect may rearrange again to take more carriers, so which of those are stable isn't known.", "These numbers aren't settled, and are only for information. With the Fermi level at the valence-band top, the formation energy came out at 4.00 eV at a charge of 0. Counted from the valence-band top, the runs put the level (+1/0) at 4.53 eV.", "O₂ is taken as no richer than at 1000 K and 1 bar, and all else is at 0 K. With the Fermi level less than 1.97 eV above the valence-band top its energy is below zero, so it would form until it had pushed the Fermi level back.", "The size correction reaches 3.3 eV, so the energy at a charge of +3 and +2 is less sure. Each charge's spin was chosen at a k-point that splits degenerate levels, and in PBEsol unless another came close there, so a higher one may be the true one. Only its likeliest places were calculated, so a lower one may have been missed. Only the nearest neighbours are listed, so longer bonds may be left out. HSE06 often makes so wide a gap too narrow, by a few tenths of an eV or, in the widest, by over 2 eV, so levels may lie further from one edge or both than is given, and one just inside the true gap may be missed. The edges' error also passes into the formation energies of charged states, and of those with a shallow or localised carrier."]}, "run_times": {"this_property": ["Our DFT code, r²SCAN single point, 5 runs: from 7 s (16 atoms, 48 k-points) to 49 s (65 atoms, 1 k-point, spin-polarised, charged cell) on 4 vCPUs, summing to 2.2 min.", "Our DFT code, HSE06 single point with band energies (16 atoms, 36 k-points, bands at 1 k-point): 28 s on 16 vCPUs (Intel Xeon).", "Our DFT code, r²SCAN single point with band energies (16 atoms, 96 k-points, bands at 4 k-points): 17 s on 4 vCPUs (Intel Xeon 6975P-C).", "Our DFT code, r²SCAN DFPT Γ-point phonons, permittivity and Born charges with their ground state (16 atoms, 48 k-points, further k-points of its own for the field's response): 1.7 min on 4 vCPUs (Intel Xeon 6975P-C).", "pydefect, finite-size charge corrections, 29 runs: 1 to 4 s each on 4 vCPUs, summing to 67 s.", "Its runs, timed or not, include those on the perfect crystal, and any on an element, but not those behind its hull of competing phases."]}}